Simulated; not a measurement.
{"formula": "CoPd2", "space_group": "I4/mmm", "property": "phonon spectrum", "method": {"name": "harmonic phonons by finite displacements in r²SCAN", "program": "The DFT code for the forces and phonopy 4.13 for the interpolation, with our own scripts for the force constants and sums", "known_error": "Our tests against measurement had no spectrum whose electrons changed their state."}, "notes": ["Wavevectors q are in the reciprocal axes of the conventional cell.", "The remaining notes are on the crystal's structure and ground state.", "r²SCAN can give a metal moments that are too large, or that the real one lacks, and can choose the wrong order."], "caution": "Some of these results are doubtful; see the notes after them.", "structure": {"cell": {"a": 2.705, "c": 11.303}, "sites": [["Co", "2a", 0, 0, 0], ["Pd", "4e", 0, 0, 0.3421]], "relaxed_in": "r²SCAN", "starting_structure": "a calculated one from the Alexandria database"}, "values": {"has_imaginary_modes": null, "highest_frequency_cm-1": null, "mean_frequency_cm-1": null, "zero_point_energy_meV_per_atom": null, "vibrational_entropy_J_per_K_mol_atoms": null, "isochoric_heat_capacity_J_per_K_mol_atoms": null}, "ground_state": {"method": "r²SCAN", "program": "dft", "energy_above_hull_meV_per_atom": 0, "magnetic_order": "ferromagnetic"}, "notes_on_the_results": {"notes": ["The spectrum isn't settled, since shifts of the atoms by about 0.003 Å changed the energy or the moments by more than harmonic forces allow.", "So the following numbers, which the forces give all the same, don't count as values. They may be far off, and show neither that the crystal is stable nor that it would distort. They were found by frozen waves at 13 distinct wavevectors, interpolated by phonopy from a superlattice that is at least 10 Å across. The lowest mode is 76i cm⁻¹ at q = (1/4, 0, 1/4).", "At Γ the optical modes are at 118 (×2), 169 (×2), 182 and 245 cm⁻¹. The whole spectrum's top is 248 cm⁻¹.", "On the zone's boundary, where a wave doubles the cell, the lowest mode at each point is 79 cm⁻¹ at q = (0, 0, 1), 82 cm⁻¹ at q = (1/2, 0, 1/2) and 142 cm⁻¹ at q = (1/2, 1/2, 0).", "With every imaginary mode, which is 1.1% of all, taken as a real one of the same size, the sums over the zone give a mean frequency of 158 cm⁻¹, a zero-point energy of 29.4 meV per atom, and at 298 K an entropy of 34.1 and a heat capacity of 23.7 J/(K·mol of atoms)."]}, "run_times": {"this_property": ["r²SCAN single point (3 atoms, 4,096 k-points, spin-polarised): 30 s on 4 vCPUs (Intel Xeon).", "r²SCAN single point, 35 runs (spin-polarised): from 82 s (3 atoms, 4,096 k-points) to 13 min (12 atoms, 1,024 k-points) on 16 vCPUs, summing to 3.0 h.", "phonopy, phonon spectrum and thermal properties from given force constants (3 atoms): 1 s on 4 vCPUs (AMD EPYC).", "Together these used 47 vCPU-hours."]}}